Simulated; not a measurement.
{"defect": "a dangling bond on Si, backed by three Si (a model of the Pb1 centre)", "passivant": "NH₂", "place": "1.1 Å into the Si from interface 2, Si(001) under Si₄O₅N₂", "stack": "Si₄O₅N₂ on Si(001)", "series": ["one dangling bond's passivants (at H122, a dangling bond on Si, backed by three Si (a model of the Pb1 centre)) in a stack of Si₄O₅N₂ on Si(001), by the passivant", "NH₂ on the dangling bonds in a stack of Si₄O₅N₂ on Si(001)"], "model": "The clean cell has 236 atoms and is 11.5 × 11.5 Å in the plane. It repeats 18 Å of Si and 11 Å of amorphous Si₄O₅N₂, with no vacuum. In the plane the Si has r²SCAN's lattice constant (a = 5.444 Å). The film is one small, fully bonded network of about 2.4 g/cm³, which stands in for the glass. The channel's atoms with one, two and three bonds to O or N number 4, 4 and 1 at interface 1, and 4, 5 and 3 at interface 2. The cell is one of 48 networks that were annealed by switching bonds under a model of springs, with six H atoms on chosen sorts of site. The learned potential PET-MAD relaxed the lowest, and r²SCAN chose among eight for a low energy, a clean gap, a small field in the channel and a usual density. The cell was aged until 47 anneals and pushes with PET-MAD proposed nothing that r²SCAN put 0.01 eV lower. r²SCAN then relaxed its atoms and its period. A real interface has many local structures, and this is only one.", "method": "Plane-wave PAW DFT in our DFT code, with waves that fade out about a cutoff of 510 eV and end at 561, the one k-point (¼, ¼, ¼) and 0.01 eV of Gaussian smearing. The meta-GGA r²SCAN and the screened hybrid HSE06 each relaxed all the atoms, at a fixed lattice. The learned potential PET-MAD, which knows no charge, relaxed 11 starts of the bare defect and 62 with the passivant, and proposed their forms. Rough neutral single points, and then the relaxed states' orbitals, suggested which charges could be stable with the Fermi level between about -1.6 and 2.7 eV on HSE06's scale below. No charge past ±4 was tried, nor past ±2 in a cell that differs from the clean one only by an O atom or an added H. r²SCAN relaxed the likeliest forms, and any that were built by rule, with the charge +1, 0 or −1 when bare and +2, +1 or 0 with the passivant. In each charge that the passivated one held, it also relaxed any new form among the lowest two that another learned potential found from those forms and 32 or more distortions. For the passivated defect that search had two rounds, whose starts and forms are counted together, repeats included. The second had more and other distortions, and handed up to twice as many forms to r²SCAN. HSE06 relaxed the lowest of them, and further starts. Each charge's lowest state was then solved again with a free spin and a search for lower electronic states. A charge counts only if it stays at the defect, and its periodic images are removed by this study's own solution of Komsa and Pasquarello's model for layered dielectrics. The single points are only of the charges that HSE06 holds. So small a cell can't show a shallow level. A layer's band edges are calculated apart, in the same functional on a k-mesh, and lined up by the potential at its inner atoms. They are the bulk material's, and lack a thin layer's confinement, though a monolayer's are those of the lone sheet. A crystal's have r²SCAN's shift from spin–orbit coupling, which nothing else has, and a glass's lie in the tails of its bands. No energy has vibrations or temperature.", "known_errors": "Against 10 measured activation energies of H₂'s reaction with dangling bonds and of the H's loss, with zero-point terms, HSE06 was 0.35 eV off on average (16% of their size). That missed our marks, but beat predicting no change between like cases. The others' mean misses were: HISS 0.36 eV (17%), r²SCAN 0.39 eV (18%). At the Si and Ge of a channel, its barriers counted from H₂ in the gas were on average 0.33 eV too low (21%), and its energies to free an H atom 0.48 eV too high (18%). Some of the measured barriers count from H₂ dissolved in the oxide, which could move that first error by 0.1 eV (6%) either way. Those are all in Si, SiGe, SiC or SiO₂, and no other material's, passivant's or step's energy was checked. r²SCAN's anharmonic X–H stretches were on average 2.6% from 12 measured ones, some of them on free surfaces. That failed our check, as it did no better between like cases than predicting no change. Against 10 measured levels of dangling bonds at Si and SiC under SiO₂, HSE06 was 0.58 eV off on average (28% of the gap). That failed our check, as it did no better between like cases than predicting no change. On Si its +1/0 levels were on average 0.31 eV too low (28%), and its 0/−1 levels 0.13 eV too high (12%). On SiC those of a C adatom over a second-layer C, which may not be the measured centre, were 2.01 eV too high (62%). Against 46 measured levels of main-group defects in bulk crystals, placed in the middle of such stacks' channels, HSE06 gave a value for 43, and was 0.13 eV off on average (7% of the gap). That missed our marks, but beat predicting no change between like cases. Against 24 measured levels of transition metals placed likewise, HSE06 was 0.18 eV off on average (13% of the gap). That passed our check. Against 9 measured levels in insulators, which are less surely assigned, HSE06 gave a value for 7, and was 0.54 eV off on average (8% of the insulator's calculated gap), mostly too low. That missed our marks, but beat predicting no change between like cases. Against 36 measured valence offsets at insulators, HSE06 was 0.73 eV off on average (36% of their size), mostly too low. That missed our marks, but beat predicting no change between like cases. HSE06's isotropic hyperfine couplings were a median of 22% from 9 measured ones. That missed our marks, but beat predicting no change between like cases. A 4×4 k-mesh moved r²SCAN's formation energies of seven defects by up to 0.03 eV (about 1%) in a stack on Si that is 12 Å wide, and a Si vacancy's by 0.18 eV (about 5%) in one of 11 Å. The search for forms had one round unless the method says two, and it can miss a lower one, above all in a glass. After one round, a harder search put some charge over 0.1 eV lower in r²SCAN in 18 of 70 random defects, by 0.55 eV on average (19% of those formation energies) and up to 1.3. After two, a third round did so in 8 of 50 others, by 0.47 eV on average (23% of those formation energies) and up to 1.0. A state with fewer than two unpaired electrons had our DFT code's light search for lower electronic states, and its standard one lowered none of 180 such states. In 139 defects, VASP's r²SCAN levels on the same structures differed by 0.02 eV on average (0.8% of the first layer's HSE06 gap). In 73 cases drawn at random, a wider search from another seed found a passivated form over 0.1 eV lower in r²SCAN for 21, by up to 3.44 eV (74% of its binding energy). In 69 cases, VASP's r²SCAN binding energy on the same structures differed by 0.03 eV on average (0.5%).", "notes": ["The stack was built round an H atom at this site, so a larger passivant may have less room than one that was there as the insulator grew.", "In each charge the search preferred forms in which the passivant stays as a cap on that atom. One with other bonds can be lower.", "Bare: At a level outside the gap of Si, one of the two charges would in time give its carrier to those bands. It stays at the defect here, since this thin cell's gap is wider or its own atoms hold it.", "With the passivant: Other charges were tried only in r²SCAN, which gave none that HSE06 took up. This cell can't show a shallow level.", "With the passivant: The defect may have further levels in its own layer's wider gap, since a charge whose orbital lies in the bands of Si can't be kept on it here.", "With the passivant: In charge 0 it lies 0.1 Å into the amorphous Si₄O₅N₂ from interface 2, Si(001) under Si₄O₅N₂."], "conventions": "Edges, levels and orbitals count from each functional's own valence edge of Si, where that layer comes nearest to the bare defect. A built-in field makes that edge vary with depth, which moves any energy that changes the charge. A binding energy is what it takes to remove the passivant, and a reaction energy is negative where passivation gives energy off. An energy at an edge or at mid-gap has the Fermi level there in Si, and each defect in its lowest held charge. Atoms keep their numbers in the clean stack, added ones follow those, and z runs across the layers. Each near atom is at its periodic image nearest the defect, so a bond may cross the cell's edge. An IAO charge is an atom's charge in our DFT code's intrinsic atomic orbitals.", "band_edges_eV": {"HSE06": {"Si": {"valence": 0.0, "conduction": 1.13}, "amorphous Si₄O₅N₂": {"valence": -2.21, "conduction": 3.79}}, "HISS": {"Si": {"valence": 0.0, "conduction": 1.41}, "amorphous Si₄O₅N₂": {"valence": -2.54, "conduction": 4.32}}, "TASK": {"Si": {"valence": 0.0, "conduction": 1.0}, "amorphous Si₄O₅N₂": {"valence": -2.13, "conduction": 4.49}}, "r²SCAN": {"Si": {"valence": 0.0, "conduction": 0.76}, "amorphous Si₄O₅N₂": {"valence": -1.8, "conduction": 3.23}}, "G₀W₀ from HSE06, in the bulk crystal, on HSE06's scale, with no like correction to the defect's levels": {"known_error": "G₀W₀'s edges aren't shown to be better than the hybrids'. It has no vertex terms or vibrations, its gap of Si is 1.41 eV, or 26% over the 1.12 measured at room temperature, and a start from r²SCAN made seven crystals' gaps 6 to 15% narrower.", "Si": {"valence": -0.55, "conduction": 0.86}}}, "binding_energy_eV": {"against a free NH₂ radical": {"with both in charge 0": {"HSE06": 2.9, "HISS": 2.99, "r²SCAN": 2.95}, "at the valence edge": {"HSE06": 2.77, "HISS": 2.77, "r²SCAN": 2.95}, "at mid-gap": {"HSE06": 2.9, "HISS": 2.99, "r²SCAN": 2.95}, "at the conduction edge": {"HSE06": 2.9, "HISS": 2.99, "r²SCAN": 2.95}}}, "reaction_energy_at_mid-gap_eV": {"exchanging atoms with N₂ molecules and H₂ molecules": {"HSE06": -1.42, "HISS": -1.64, "r²SCAN": -1.46}, "from NH₃, giving off 1/2 H₂": {"HSE06": -0.31, "HISS": -0.41, "r²SCAN": -0.47}}, "effect on the gap of Si": {"bare, it has a deep level in the gap; with the passivant, it is neutral across the gap": ["HSE06", "HISS"], "bare, it is neutral across the gap; with the passivant, it is neutral across the gap": ["r²SCAN"]}, "lowest_held_charges_as_the_Fermi_level_rises_through_that_gap": {"bare": {"HSE06": ["+1", "0"], "HISS": ["+1", "0"], "TASK": ["0", "−1"], "r²SCAN": ["0"]}, "passivated": {"HSE06": ["0"], "HISS": ["0"], "r²SCAN": ["0"]}}, "charge_transition_levels_eV": {"bare": {"+1/0": {"HSE06": 0.13, "HISS": 0.22, "TASK": -0.18, "r²SCAN": -0.15}, "0/−1": {"HSE06": 1.13, "HISS": 1.47, "TASK": 0.98, "r²SCAN": 0.88}}, "passivated": "No deep level was found."}, "agreement_of_the_functionals": {"spread_of_the_binding_energy_at_mid-gap": "0.09 eV, or 3% of HSE06's binding energy", "all_give_the_reaction_with_the_elements_one_sign": true, "all_give_one_effect_on_the_gap": false}, "bare_at_mid-gap_in_HSE06": [{"charge": "0", "net_spin_moment_mu_B": 1, "atoms": [{"atom": "Si2", "bonds_angstrom": {"Si10": 2.317, "Si11": 2.323, "Si3": 2.325}, "bond_angles_degrees": [105.4, 107.0, 115.4], "iao_charge": -0.07, "iao_charge_in_the_clean_stack": 0.04}], "largest_move_of_a_host_atom_angstrom": {"within 5 Å": 0.08, "beyond": 0.15}, "hirshfeld_spins": {"Si2": 0.56}, "hyperfine_couplings_MHz": [{"atom": "Si2", "isotope": "Si-29", "isotropic": -356.7, "principal_values": [-499.3, -286.6, -284.4]}, {"atom": "Si23", "isotope": "Si-29", "isotropic": -32.0, "principal_values": [-38.1, -30.1, -27.7]}, {"atom": "Si22", "isotope": "Si-29", "isotropic": -23.8, "principal_values": [-32.9, -19.4, -19.0]}, {"atom": "Si3", "isotope": "Si-29", "isotropic": -20.6, "principal_values": [-28.6, -17.8, -15.4]}], "localised_orbitals": [{"eV": -0.15, "spin": "up", "filling": 1.0, "share_on_the_near_atoms": 0.67, "largest_shares": {"Si2": 0.33, "Si10": 0.06, "Si11": 0.05}}], "included_correction_for_periodic_images_eV": 0.0}], "passivated_in_HSE06": [{"charge": "0", "net_spin_moment_mu_B": 0, "atoms": [{"atom": "N237", "bonds_angstrom": {"H239": 1.003, "H238": 1.003, "Si2": 1.699}, "bond_angles_degrees": [111.2, 119.5, 121.1], "iao_charge": -0.9}, {"atom": "H238", "bonds_angstrom": {"N237": 1.003}, "iao_charge": 0.29}, {"atom": "H239", "bonds_angstrom": {"N237": 1.003}, "iao_charge": 0.3}, {"atom": "Si2", "bonds_angstrom": {"N237": 1.699, "Si10": 2.309, "Si3": 2.337, "Si11": 2.368}, "bond_angles_degrees": [94.9, 99.7, 103.5, 111.7, 115.8, 130.0], "iao_charge": 0.38, "iao_charge_in_the_clean_stack": 0.04}], "new_bonds_angstrom": {"Si2–N237": 1.7, "N237–H238": 1.0, "N237–H239": 1.0}, "largest_move_of_a_host_atom_angstrom": {"within 5 Å": 0.21, "beyond": 0.11}, "included_correction_for_periodic_images_eV": 0.0, "near_atoms_angstrom": {"N237": [0.03, 0.17, -0.12], "H239": [-0.88, 0.6, -0.13], "H238": [0.28, -0.17, -1.03], "Si2": [0.57, -0.61, 1.28], "O233": [-2.43, -1.07, 0.22], "O208": [0.6, -0.75, -2.67], "O214": [-1.91, 0.06, -2.12], "Si10": [0.1, 1.16, 2.69], "Si172": [-2.33, -1.33, -1.38], "Si3": [2.85, -0.76, 0.81], "O232": [3.11, 0.07, -0.54], "O195": [1.75, 1.55, -2.19], "Si4": [0.11, 2.99, 1.28], "O219": [-1.35, 2.96, 0.47], "N133": [-1.21, -2.57, -1.79], "O230": [1.55, 2.98, 0.47], "Si11": [0.03, -2.76, 2.12], "Si166": [1.0, 0.69, -3.32], "Si159": [0.12, -2.3, -2.86], "Si184": [3.22, 1.27, -1.6], "N138": [-0.34, 1.67, -3.69], "O121": [3.4, -2.28, 0.73], "Si9": [-2.99, 3.07, 0.63]}}], "hydrogen's_vibrations_in_r²SCAN": {"charge": "0", "stretches_with_only_that_bond's_atoms_moving_per_cm": [{"bond": "N237–H239", "length_angstrom": 1.005, "with_H": {"harmonic": 3633, "anharmonic_fundamental": 3490}, "with_D": {"harmonic": 2654, "anharmonic_fundamental": 2577}}]}, "charges_tried_and_not_held_with_the_passivant": {"r²SCAN": {"+2": "a hole lay in the stack's own filled states, wholly or in part", "+1": "a hole lay in the stack's own filled states, wholly or in part"}}, "run_times": ["r²SCAN relaxation in our DFT code, 19 runs (235 to 238 atoms): 60 to 396 s each on 16 vCPUs (AMD EPYC, Intel Xeon, Intel Xeon 6975P-C).", "search of the defect's forms with the learned potential PET-MAD, 3 runs (235 to 238 atoms): 201 to 502 s each on 16 vCPUs (AMD EPYC, Intel Xeon).", "r²SCAN single point with a search for lower states in our DFT code, 5 runs (235 to 238 atoms): 84 to 185 s each on 16 vCPUs (AMD EPYC, Intel Xeon).", "r²SCAN rough single points on the proposed forms in our DFT code, 4 runs (235 to 238 atoms): 51 to 127 s each on 16 vCPUs (AMD EPYC, Intel Xeon).", "HSE06 relaxation in our DFT code, 5 runs (235 to 238 atoms): 206 to 580 s each on 16 vCPUs (AMD EPYC).", "HSE06 single point with a search for lower states in our DFT code, 4 runs (235 to 236 atoms): 29 to 35 s each on one H200.", "HISS single point with a search for lower states in our DFT code, 4 runs (235 to 236 atoms): 45 to 52 s each on one H200.", "TASK single point with a search for lower states in our DFT code, 4 runs (235 to 236 atoms): 90 to 151 s each on 16 vCPUs (AMD EPYC).", "relaxations with a learned potential, and not DFT, 2 runs (238 atoms): 6 to 9 s each on one shared H100.", "HSE06 single point with a search for lower states in our DFT code (238 atoms): 466 s on 32 vCPUs (AMD EPYC).", "HISS single point with a search for lower states in our DFT code (238 atoms): 465 s on 32 vCPUs (AMD EPYC).", "r²SCAN displacements of hydrogen in our DFT code (238 atoms): 216 s on 16 vCPUs (AMD EPYC)."]}